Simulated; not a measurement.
{"formula": "Sc2Cr2Ge2C", "space_group": "I4/mmm", "property": "magnetic ground state among collinear orders", "method": {"name": "r²SCAN", "program": "dft", "known_error": "On metals of V to Ni other than oxides and halides in our tests, it told rightly whether a magnet has a net moment or is an antiferromagnet in 82 of 96, made strong magnets' net moments 14% too large on average, and gave moments to 13 of 22 that have no magnetic order. Its competing phases and elements may have used any of our builds. Put on one zero, their energies agreed within 0.13 meV per atom in nine of ten, but about one magnetic run in fifty ended in another state."}, "notes": ["The moments are spins alone, and a site's is that within a sphere whose radius is about 0.4 of its atom's shortest bond.", "Plain r²SCAN's moments in the antiferromagnetic metals that we tested were about right where the measured ones are large, but 1 to 2 μB too high where those are about 2 μB or less. Plain r²SCAN also gives moments, small or large, to many metals that have no magnetic order."], "caution": "Some of these results are doubtful; see the notes after them.", "values": {"magnetic_order": "antiferromagnetic", "kind_of_order_is_decided_in_this_method": true, "net_moment_μB_per_formula_unit": 0.0, "site_moments_μB": {"Cr": [2.12, -2.12], "Ge": [0.08, -0.08, 0.0]}, "list_of_orders": [{"order": "the ground state's order (spins opposed in half of the Cr–Cr pairs at 2.80 Å, none of the other Cr–Cr pairs at 3.96 Å and half of the Cr–Cr pairs at 6.99 Å)", "energy_meV_per_magnetic_atom": -27}, {"order": "parallel spins", "energy_meV_per_magnetic_atom": 0}, {"order": "spins opposed in none of the Cr–Cr pairs at 2.80 Å, none of the other Cr–Cr pairs at 3.96 Å and all of the Cr–Cr pairs at 6.99 Å", "energy_meV_per_magnetic_atom": 4.5}, {"order": "spins opposed in all of the Cr–Cr pairs at 2.80 Å, none of the other Cr–Cr pairs at 3.96 Å and none of the Cr–Cr pairs at 6.99 Å", "energy_meV_per_magnetic_atom": 68}]}, "structure": {"cell": {"a": 3.978, "c": 13.846}, "sites": [["Sc", "4e", 0, 0, 0.1635], ["Cr", "4c", 0, 0.5, 0], ["Ge", "4e", 0, 0, 0.3682], ["C", "2a", 0, 0, 0]], "relaxed_in": "r²SCAN", "starting_structure": "a calculated one from the Alexandria database"}, "ground_state": {"method": "r²SCAN", "program": "dft", "energy_above_hull_meV_per_atom": 0}, "notes_on_the_results": {"notes": ["By their coarse meshes of k-points, the list's energies can be several meV off.", "Spins are opposed in half of the Cr–Cr pairs at 2.81 Å and in half at 3.98 Å.", "This is the lowest state found from nine collinear starts. The list's distances and energies, per Cr, are from rougher runs with fewer k-points, on the structure relaxed from parallel spins. With the two compared states relaxed and with the full k-points, this state lies 47 meV per Cr below parallel spins. The list leaves out further states, from +15.5 up.", "In its magnetic order, a distortion shifts atoms by up to 0.03 Å, which is averaged out in the structure that is given."]}}